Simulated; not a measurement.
{"formula": "Cs3Au2Br", "space_group": "P4/mmm", "property": "refractive index and optical absorption", "method": {"name": "r²SCAN by independent particles, moved to HSE06's gap, without excitons, local fields, phonons or spin–orbit coupling", "program": "dft", "known_error": "In our tests on 54 crystals with direct gaps over 1.2 eV, it missed the refractive index measured below the gap by 3% on average, while Abbe numbers were about a quarter too high, and absorption near the edge was often only half the measured."}, "notes": ["If p, d or f levels of Au form a band edge, spin–orbit coupling mixes them, which can shrink the spread between polarisations.", "The onsets share the error of HSE06's gap. In our tests on 150 semiconductors to which it gave 1 to 4 eV, HSE06 missed the measured gap by 0.3 eV on average, and was up to about 1 eV too narrow in ionic ones.", "The remaining notes are on the crystal's structure and ground state.", "In an intermetallic compound, boride, carbide or silicide of a transition metal, the gap in r²SCAN can be too wide as well as too narrow."], "caution": "Some of these results are doubtful; see the notes after them.", "structure": {"cell": {"a": 4.289, "c": 12.927}, "sites": [["Cs", "1a", 0, 0, 0], ["Cs", "2g", 0, 0, 0.3334], ["Au", "2h", 0.5, 0.5, 0.1635], ["Br", "1d", 0.5, 0.5, 0.5]], "relaxed_in": "r²SCAN", "starting_structure": "a calculated one from the Alexandria database"}, "values": {"refractive_index_at_long_wavelengths": 2.17, "electronic_permittivity": 4.72, "refractive_index_at_589_nm": 2.4, "refractive_index_at_589_nm_by_polarisation": {"across c": 2.44, "along c": 2.34}, "birefringence_at_long_wavelengths": 0.036, "birefringence_at_589_nm": 0.103, "abbe_number": null, "onset_of_direct_absorption_at_1_per_μm_eV": 2.6, "onset_above_band_gap_eV": 0.59, "onset_of_direct_absorption_at_10_per_μm_eV": 2.81, "direct_absorption_at_589_nm_per_μm": 0, "efficiency_of_an_ideal_solar_cell_0.5_μm_thick_by_direct_absorption_percent": 7.7}, "ground_state": {"method": "r²SCAN", "program": "dft", "energy_above_hull_meV_per_atom": 8, "magnetic_order": "none"}, "notes_on_the_results": {"notes": ["Every transition is moved up by 0.03 eV, which makes the least direct gap 2.59 eV, as in HSE06. The band gap in HSE06 is 2.01 eV, and without phonons nothing is absorbed between the two.", "The transition across r²SCAN's least direct gap, at M, is allowed: its Kane energy 2|p|²/m is 6.81 eV, as a mean over polarisations (10 across c and 0.00 along c). That is summed over the 2 transitions within about 0.03 eV of the lowest.", "Some polarisation reaches 1 per μm at 2.59 eV, and at 2.75 eV all of them do, a spread of 0.16 eV. By axis, it is first reached at 2.59 eV across c and 2.75 eV along c.", "Up to 10 eV, the mean ε₂, smoothed by 0.1 eV, has peaks of 6.6 at 4.1 eV, 3.0 at 6.3 eV, 3.1 at 7.2 eV and 1.7 at 9.5 eV.", "The mean index rises by 0.3387 from 656 to 486 nm, for an Abbe number of 4.2, which doesn't count, since the crystal absorbs at or near those wavelengths.", "Sunlight (AM1.5G) offers 14.4 mA/cm² above the band gap of 2.01 eV, of which a film 500 nm thick on a mirror, with no reflection at its front, absorbs 5.0 by direct transitions. With only the radiative loss of a perfect absorber with that gap, a film's efficiency would be 7.7%. With so indirect a gap a real film also absorbs with a phonon's help, as silicon does, and could be far more efficient.", "Spin–orbit coupling, which is left out, narrows the least direct gap by 0.31 eV, and may move the onsets by as much. A solar cell's efficiency could be far from this one."]}, "run_times": {"this_property": ["HSE06 single point with band energies (6 atoms, 36 k-points, bands at 2 k-points): 10 s on 16 vCPUs (AMD EPYC).", "r²SCAN single point with independent-particle optics (6 atoms, 100 k-points, 50-point k-mesh for the optics, 77 bands, k·p interpolation between the k-points): 28 s on 4 vCPUs (Intel Xeon).", "r²SCAN single point with independent-particle optics (6 atoms, 100 k-points, 1 k-point for the optics, 17 empty bands): 7 s on 4 vCPUs (AMD EPYC).", "Together these used 5.0 vCPU-minutes."]}}